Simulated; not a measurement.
{"formula": "AgZnInSe3", "space_group": "Cm", "property": "point defect", "of": {"defect": "N on Se's site", "site": ["Se", "2a", 0.1792, 0, 0.9424]}, "method": {"name": "HSE06 supercell at one k-point, with the atoms held where r²SCAN+rVV10 left them after a search in PBEsol, and corrected for its size", "program": "VASP 6.6.1, with our DFT code for the band gap and the permittivities, and pydefect 0.10.1 for the correction", "known_error": "Only two deep acceptors' levels were checked, which were 0.06 and 0.13 eV deeper than measured."}, "notes": ["The remaining notes are on the crystal's structure and ground state.", "r²SCAN+rVV10 puts Cu's and Ag's filled d levels too high, so such a compound's gap is typically 0.6 to 1.1 eV too narrow, and can close."], "caution": "Some of these results are doubtful; see the notes after them.", "values": {"stable_charges": null, "transition_levels": null}, "structure": {"cell": {"a": 13.861, "b": 4.132, "c": 5.985, "beta": 115.6}, "sites": [["Ag", "2a", 0, 0, 0], ["Zn", "2a", 0.3405, 0, 0.3465], ["In", "2a", 0.6696, 0, 0.6629], ["Se", "2a", 0.1792, 0, 0.9424], ["Se", "2a", 0.496, 0, 0.2661], ["Se", "2a", 0.8344, 0, 0.5642]], "relaxed_in": "r²SCAN+rVV10", "starting_structure": "a calculated one, made by putting other elements into a structure from the Materials Project or the Crystallography Open Database and relaxing it with the learned potential PET-OMat"}, "ground_state": {"method": "r²SCAN+rVV10", "program": "our DFT code", "energy_above_hull_meV_per_atom": 18, "magnetic_order": "none"}, "notes_on_the_results": {"notes": ["Charges from +1 to −1 were calculated, in a supercell of 48 atoms whose images lie 10.2 Å apart. There, at one mean-value k-point, away from Γ, VASP relaxed 13 defect structures with PBEsol, and then, with r²SCAN+rVV10, the best at each charge that the defect held. A relaxation stops, often at its first step in the second functional, once it is predicted to gain under 4 meV more in the first or 8 meV in the second, and that gain is counted. One that runs out of steps may have up to 50 meV left. The size correction (after Kumagai and Oba) uses a static permittivity of 9.7 to 10.5 by axis, from our DFT code's perturbation theory with r²SCAN. That functional gives this crystal a direct gap of only 0.42 eV, so the permittivity is a rough one, from a coarse k-mesh that avoids the points of high symmetry. Of three sites it is on the one that is lowest at a charge of −1, by 0.13 and 0.49 eV in PBEsol. Its other charges were started only there, and on another site its levels may differ.", "VASP then ran HSE06 on two of the defect's structures and on the perfect cell, with the atoms held. Those are the states that were stable in r²SCAN or might become so, and the hybrid hasn't tested any other charge. The valence-band top is the perfect cell's highest level, moved by r²SCAN's step from its k-point to the true top, and the gap of 1.0 eV is HSE06's by our DFT code.", "Its levels in HSE06 aren't settled, since not every run finished soundly.", "Counting from the valence-band top, the study from r²SCAN+rVV10's energies, in the same gap, has (0/−1) shallow, about 0.11 eV from the valence-band top by a hydrogen-like model.", "These further numbers aren't settled. HSE06 has only a state at a charge of −1, and so no level."]}, "run_times": {"this_property": ["Our DFT code, r²SCAN single point, 2 runs (6 atoms): 14 s (64 k-points) and 22 s (243 k-points) on 4 vCPUs (AMD EPYC).", "Our DFT code, r²SCAN single point with band energies (6 atoms, 144 k-points, bands at 283 k-points): 15 s on 16 vCPUs (AMD EPYC).", "Our DFT code, r²SCAN single point with band energies, 2 runs (6 atoms): 9 s (135 k-points, bands at 4 k-points) and 14 s (144 k-points, bands at 10 k-points) on 4 vCPUs (AMD EPYC).", "Our DFT code, HSE06 single point with band energies (6 atoms, 135 k-points, bands at 1 k-point): 85 s on 16 vCPUs (AMD EPYC).", "Our DFT code, HSE06 single point (6 atoms, 135 k-points): 72 s on 16 vCPUs (AMD EPYC).", "Our DFT code, r²SCAN DFPT permittivity and Born charges with their ground state (6 atoms, 48 k-points): 2.8 min on 4 vCPUs (AMD EPYC).", "Our DFT code, r²SCAN DFPT Γ-point phonons with their ground state (6 atoms, 48 k-points): 4.2 min on 16 vCPUs (AMD EPYC).", "pydefect, finite-size charge corrections, 13 runs: 2 to 3 s each on 4 vCPUs, summing to 29 s.", "Its runs, timed or not, include those on the perfect crystal, and the semilocal search for the defect's structures."]}}